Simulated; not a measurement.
{"formula": "Sr4CrTaO8", "space_group": "Cmmm", "property": "lattice thermal conductivity", "of": {"temperature_K": 600}, "method": {"name": "the phonons' Boltzmann equation with three-phonon, four-phonon and isotope scattering but none by spins, and wave-like tunnelling between branches, on forces from r²SCAN+U", "program": "The DFT code, phono3py 4.13 and FourPhonon 1.3, with our own scripts for the force constants", "known_error": "In our test of r²SCAN near 300 K on 7 crystals with such strongly damped phonons, it was typically a factor of 1.4 from the measured value, and mostly too low. None of those was a metal or a magnet, or held hydrogen."}, "notes": ["The crystal is taken as perfectly ordered, and any mixing of its elements on one kind of site, as in a solid solution, would usually lower the conductivity, and greatly if their masses differ widely.", "The conductivity is a mean over directions, for the perfect lattice as it is at 0 K, whether or not that survives to this temperature.", "The force constants were fitted to the forces in 50 randomly displaced supercells, with Born charges found by perturbation theory with PBEsol+U, on the crystal as relaxed in that, with a U of 2.8 eV on Cr.", "The strongest bonds set the cubic forces' share, which says little of a loosely held atom.", "The carriers' medians are weighted by the heat that each mode carries, and that of the free path needn't be the product of the other two. These medians follow whichever modes still carry the heat, so more scattering can raise them.", "Branches are counted from the lowest at each wavevector.", "The phonons' mesh has 486 wavevectors, and a listed mode's share of the heat is that of all its equivalent wavevectors together. The modes nearest Γ also stand for the longer waves that the mesh misses, so their shares, and those of the lowest frequencies, depend on the mesh. The four-phonon rates are sampled at random, so the lifetime and share of a mode that is scattered mostly that way can be far off.", "Tunnelling between branches is in the conductivity, and is left out of the shares of the heat and of the medians.", "An element's sites are numbered in the order in which the structure lists them.", "The heat capacity and the diffusivity too are the vibrations' alone.", "Wavevectors q are in the reciprocal axes of the conventional cell. After ≡ comes the shortest equivalent one.", "The values leave out spin–orbit coupling.", "The remaining notes are on the crystal's structure and ground state.", "In our tests on oxides, the gap in r²SCAN with a U missed measured ones by 0.5 eV on average, and was about as often too wide as too narrow.", "r²SCAN+U can choose the wrong magnetic order, or give one to a crystal that really has none."], "caution": "Some of these results are doubtful; see the notes after them.", "values": {"conductivity_W_per_m_K": 2.3, "conductivity_by_axis_W_per_m_K": {"a": 2.5, "b": 2.0, "c": 2.3}, "isotopically_pure_conductivity_W_per_m_K": 2.3, "conductivity_in_100_nm_grains_W_per_m_K": 2.0, "conductivity_by_axis_within_one_100_nm_grain_W_per_m_K": {"a": 2.2, "b": 1.8, "c": 2.1}, "frequency_below_which_heat_is_carried_in_100_nm_grains_cm-1": {"50%": 103, "90%": 430}, "percent_of_heat_by_the_lowest_three_branches_in_100_nm_grains": 49, "lattice_thermal_diffusivity_mm2_per_s": 0.81, "isochoric_heat_capacity_MJ_per_m3_K": 2.81, "heat_carriers": {"median_free_path_nm": 7.2, "median_speed_km_per_s": 3.1, "median_lifetime_ps": 2.3, "percent_of_heat_capacity_that_carries_half_the_heat": 0.98}, "frequency_below_which_heat_is_carried_cm-1": {"50%": 66, "90%": 394}, "percent_of_heat_by_frequency_cm-1": {"0 to 100": 57, "100 to 200": 19, "200 to 300": 7, "300 to 400": 7, "400 to 500": 4, "500 to 600": 3, "over 600": 3}, "percent_of_heat_by_branch": {"1": 21, "2": 22, "3": 13, "4": 1, "5": 1, "6": 1, "7 to 42": 41}, "modes_that_carry_the_most_heat": [{"branch": 3, "at": "q = (1/9, 0, 1/9)", "equivalent_wavevectors": 4, "frequency_cm-1": 61, "speed_km_per_s": 6.0, "lifetime_ps": 5.7, "percent_of_heat": 3.1}, {"branch": 2, "at": "q = (0, 0, 1/9)", "equivalent_wavevectors": 2, "frequency_cm-1": 28, "speed_km_per_s": 4.0, "lifetime_ps": 23, "percent_of_heat": 3.0}, {"branch": 3, "at": "q = (1/9, 0, 0)", "equivalent_wavevectors": 2, "frequency_cm-1": 42, "speed_km_per_s": 6.0, "lifetime_ps": 9.8, "percent_of_heat": 3.0}, {"branch": 2, "at": "q = (1/9, 0, 0)", "equivalent_wavevectors": 2, "frequency_cm-1": 28, "speed_km_per_s": 4.0, "lifetime_ps": 21, "percent_of_heat": 2.8}, {"branch": 2, "at": "q = (0, 1/3, 0)", "equivalent_wavevectors": 2, "frequency_cm-1": 29, "speed_km_per_s": 3.2, "lifetime_ps": 23, "percent_of_heat": 2.7}, {"branch": 3, "at": "q = (0, 0, 1/9)", "equivalent_wavevectors": 2, "frequency_cm-1": 42, "speed_km_per_s": 6.0, "lifetime_ps": 7.8, "percent_of_heat": 2.4}, {"branch": 1, "at": "q = (1/9, 0, 0)", "equivalent_wavevectors": 2, "frequency_cm-1": 23, "speed_km_per_s": 3.3, "lifetime_ps": 25, "percent_of_heat": 2.3}, {"branch": 1, "at": "q = (0, 1/3, 1/9)", "equivalent_wavevectors": 4, "frequency_cm-1": 40, "speed_km_per_s": 3.5, "lifetime_ps": 9.5, "percent_of_heat": 2.1}], "heat_capacity_weighted_anharmonic_linewidth_percent_of_frequency": 6.9, "that_linewidth_without_four_phonon_scattering_percent": 4.5, "cubic_forces_at_classical_thermal_displacements_percent_of_harmonic": 19, "four_phonon_percent_of_heat_carrying_phonons_scattering": 22, "tunnelling_percent_of_conductivity": 26}, "structure": {"cell": {"a": 5.545, "b": 12.671, "c": 5.537}, "sites": [["Sr", "4i", 0, 0.3515, 0], ["Sr", "4j", 0, 0.145, 0.5], ["Cr", "2a", 0, 0, 0], ["Ta", "2c", 0.5, 0, 0.5], ["O", "4i", 0, 0.1602, 0], ["O", "4j", 0, 0.3404, 0.5], ["O", "8o", 0.2501, 0, 0.2513]], "relaxed_in": "r²SCAN+U (U = 1 eV on Cr)", "starting_structure": "a guess, made by putting other elements into another crystal's structure, and relaxing or resizing it with learned potentials"}, "ground_state": {"method": "r²SCAN+U", "program": "dft", "energy_above_hull_meV_per_atom": 0, "magnetic_order": "antiferromagnetic"}, "notes_on_the_results": {"notes": ["The forces are those of the antiferromagnetic state that was calculated, at 0 K. Its spins then have less symmetry than the crystal, so the fit averages the force constants over their domains, and misses the harmonic forces by 1.0%. Heat that the spins carry is left out, and so is their scattering of phonons. That scattering would lower the lattice's part, above all where the spins are disordered. In our test at 300 K, MnF₂, MnO and MnTe, and NiO and Fe₂O₃ with a U, came out at 0.7 to 1.4 times their measured conductivities, but Cr₂O₃ at 3.4 times.", "The conductivity would be 29% higher without four-phonon scattering, and 1% lower in the relaxation-time approximation.", "Our own correction for the longest sound waves, which phono3py's mesh samples poorly, gives 11% of the conductivity.", "The grains' walls are taken to scatter every phonon. The conductivity in grains includes 0.59 W/(m K) of tunnelling, which was calculated again with the walls' scattering added to the modes' widths. The values by axis within one grain include tunnelling.", "Tunnelling isn't calculated again for the mean values without four-phonon scattering and with one isotope of each element, but is held at 0.59 W/(m K).", "By the fitted force constants, the lowest optical mode at Γ is 72 cm⁻¹, moving the atoms mostly along c, with 51% of its kinetic energy on Sr (49% on Sr2) and 49% on O (22% on O1 and 14% on O3); and the lowest mode of the waves that double the cell, at the zone-boundary point q = (1, 0, 0) ≡ (0, 1, 0), is 67 cm⁻¹, moving the atoms mostly along a, with 43% of its kinetic energy on Sr (29% on Sr2 and 14% on Sr1), 34% on Ta and 15% on O (11% on O3). A mode can be low because its atoms are heavy, so these shares needn't show which atom is held most loosely.", "At 600 K its phonons are strongly damped. Heat then also shifts their frequencies, which is left out, and can change the value by a third or more.", "A separate calculation of its harmonic spectrum, by frozen waves, found no imaginary mode at its own wavevectors."]}, "run_times": {"this_property": ["Drawing of randomly displaced supercells: 2 s on 4 vCPUs (AMD EPYC).", "r²SCAN+U single point, 54 runs (spin-polarised): from 19 s (84 atoms, 4 k-points) to 92 s (140 atoms, 6 k-points) on 16 vCPUs (AMD EPYC), summing to 35 min.", "PBEsol+U single point (28 atoms, 24 k-points, spin-polarised): 25 s on 4 vCPUs (AMD EPYC).", "PBEsol+U single point (28 atoms, 120 k-points, spin-polarised): 21 s on 16 vCPUs (AMD EPYC).", "PBEsol+U relaxation (28 atoms, 24 k-points, spin-polarised, 5 steps): 16 s on 16 vCPUs (AMD EPYC).", "PBEsol+U single point with band energies, 2 runs (28 atoms, 120 k-points, spin-polarised): 40 s (bands at 48 k-points) and 47 s (bands at 81 k-points) on 16 vCPUs (AMD EPYC).", "PBEsol+U DFPT permittivity and Born charges with their ground state (28 atoms, 36 k-points, further k-points of its own for the field's response, spin-polarised): 2.1 min on 16 vCPUs (AMD EPYC).", "phono3py and FourPhonon, phonon Boltzmann transport with three-phonon scattering and randomly sampled four-phonon processes, after a fit of force constants to given forces (14 atoms, 486 three-phonon q-points): 5.0 min on 16 vCPUs (AMD EPYC).", "Together these used 12 vCPU-hours."]}}